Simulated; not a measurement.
{"title": "Selective deposition: binding and first reactions of RuCpEt(CO)₂ [dicarbonyl(cyclopentadienyl)(ethyl)ruthenium] on bare Mo(110)", "notation": "A star marks what is bound to the surface. Cp is cyclopentadienyl, Et is ethyl and CO is carbonyl.", "series": [{"series": "Selective deposition: RuCpEt(CO)₂ [dicarbonyl(cyclopentadienyl)(ethyl)ruthenium] on each surface", "what_changes": "the surface"}, {"series": "Selective deposition: each precursor on bare Mo(110)", "what_changes": "the precursor"}], "method": {"slab": "The slab was cut from the bulk crystal, with 4 atomic layers. The lowest 2 are held at the bulk's places. For this record DFT relaxed all but the 32 held atoms of the slab's 64 (Mo₆₄), in a periodic cell of 10.89 by 10.89 Å at 109° (1.12 nm²) that is 27.5 Å high.", "dft": "Plane-wave PAW DFT, with a cutoff of 540 eV (around which the plane waves fade out), a 3×3 mesh of k-points centred on Γ, Gaussian smearing of 0.2 eV and a dipole correction. Each gas is one molecule in a box, at the same cutoff. Structures were converged on r²SCAN+rVV10's own forces, to 0.03 eV/Å unless a doubt says otherwise, by our optimiser, in which a learned potential only chooses the next point. Each energy is then a single point with a search for lower electronic states, magnetic ones included. The values in optB88-vdW, rev-vdW-DF2 and RPBE are such single points on r²SCAN+rVV10's structures, and not those methods' own minima or saddles. RPBE has no dispersion term, so can put a state that dispersion binds, as it does a large adsorbed molecule, far too high.", "search_for_poses": "Poses of the whole molecule were proposed by the learned potential PET-MAD-S 1.6.0 and another learned potential, from 240 starts and by brief heating. DFT relaxed 6 of the lowest. The bound state is the lowest that stayed whole, of those and of the reactions' own starts, and a lower one may exist.", "search_for_reactions": "The sorts of reaction were chosen by rule, from the molecule's groups and the face's sites. Each was searched with the potential PET-MAD (PET-MAD-S 1.6, learned from r²SCAN without spin), with D3(BJ) added, from many docked starts at a few sites of each kind and from the lowest poses, by climbing from half-made bonds and by driving them. DFT followed the likeliest paths of the likeliest sorts, going by their tops and by how firmly their products are held. A product is its own path's, and a lower one may lie at another site. A saddle has a negative curvature in DFT, and was followed down on both sides. No barrier was searched for between the gas, the bound state and a path's own start. A lower path, or another reaction altogether, may exist.", "warnings": "The optimiser's points go through the program's interface for dynamics, which can warn of a trajectory's energy whenever the search jumps to an unrelated structure. A real change of electronic state at a given structure shows against its single point, and is then listed as a doubt.", "states": "All of these are r²SCAN+rVV10's, unless a key names another method. An atom's number is its place in the cell, and a bonded neighbour is any atom within about 1.3 times the sum of the covalent radii, which at a saddle can be a mere contact. Energies count from the surface before the step, with any arriving gas far away. An imaginary wavenumber is from DFT's curvature along a direction that the optimiser's model gave, so its size is a lower limit. Where a molecule has no bound empty level, its LUMO is a state of its box. A d band's centre is taken from 10 eV below the Fermi level to 5 eV above. The dipole is the whole cell's, and is positive where its positive end is on top. Lists of vibrations hold the other atoms still, and so can give a smaller imaginary one. Positions are those of the molecule and the atoms that hold it, with the vacuum along +z."}, "known_errors": ["This method's transition states missed our check against measurements: r²SCAN+rVV10 put 18 of 19, mostly of small molecules on silicon and metals, lower against the gas than experiments do, and was off by 0.38 eV on average (76% of their mean size, or 3.7 decades in a rate at 250 °C), and rev-vdW-DF2 by 0.30 eV (59%). A second check judged r²SCAN+rVV10's mean errors by pass marks that we fixed beforehand. Its measurements are mostly of small molecules, and its desorptions mostly of weakly bound ones, near 200 K. The 55 free-energy barriers to desorption from metals were 22% off, mostly too high, which passes, but is no better than guessing one value for all (rev-vdW-DF2 was 30% off, mostly too low, and misses). Without Au and Ag r²SCAN+rVV10's error is 32%, which would miss. The 31 on bare oxides and graphite were 18% off, which passes (rev-vdW-DF2 was 29% off, and misses). The 20 prefactors of desorption were 1.5 decades off, mostly too high, which only just passes, but is no better than guessing one value for all. The 16 free-energy barriers to a first reaction on metals were 26% off, mostly too low, which misses (rev-vdW-DF2 was 26% off, mostly too low, and misses). The 14 free-energy barriers to a layer's decomposition on metals were 51% off, mostly too high, which misses, and is no better than guessing one value for all (rev-vdW-DF2 was 50% off, and misses). The worst was four times too high, in a perfect layer that left its fragments no free site, and 3 more layers gave no value. The 10 chances that a precursor reacts at a collision were 4.2 decades off, too high in 8, which misses, and is no better than guessing one value for all (rev-vdW-DF2 was 4.0 decades off, too high in 8, and misses). About half of those references are our estimates from the dose that saturates a face, whereas the calculation is for its best site. The 12 chances that H₂ or CH₄ reacts at a collision with a metal were 1.6 decades off, too high in 12, which passes (rev-vdW-DF2 was 1.0 decades off, too high in 10, and passes). The 43 full layers' densities were 27% off, which misses. On metals the outcome was right for 42 of 43 molecules that react on heating, and 18 of 27 that leave whole, which misses. Another 5 of its slowest cases hadn't ended. No rate was checked for a precursor of Mo, Ru or Hf, on a native oxide, or for any precursor on a layer.", "In r²SCAN+rVV10, 39 bound states moved by 0.02 eV on average (1% of the binding), and by 0.2 eV at most. The tops of 34 fastest reactions moved by 0.11 eV (11% of the barrier): four were lower by 0.1 to 0.5 eV, and three were higher, the worst by 0.8 and 1.2 eV. Once a slower reaction's top fell by 0.5 eV, which made it the fastest. Both searches share their potentials and their rules for sites, so they can miss the same path.", "Outside the rates, energies are electronic ones, extrapolated to no smearing, with no zero-point, thermal or entropy terms and no spin–orbit coupling. They hold for this slab and coverage, and the slab's size wasn't varied for this case.", "The face is one ideal slab, without steps, defects or impurities other than any that its description names, and it carries one such molecule in each cell.", "These are calculated steps on ideal slabs, and no forecast of whether or where a film grows, even where the methods agree. A rule that we built on such steps called 22 of 50 published cases of selective deposition rightly (44%), where always saying “no selectivity” gets 25."], "binding": {"value": {"quantity": "adsorption energy, which is negative where it binds. With its sign turned it's the barrier to desorption, if none lies in the way of adsorption", "eV": {"r²SCAN+rVV10": -4.31, "optB88-vdW": -3.69, "rev-vdW-DF2": -3.86, "RPBE": -1.33}, "agreement": "The slab's 3 methods with dispersion agree on the sign, and span 0.62 eV, or 14% of r²SCAN+rVV10's value. RPBE, without dispersion, has the same sign as r²SCAN+rVV10."}, "relaxed_poses_above_the_lowest_in_r²SCAN+rVV10_eV": "0.00, 0.17, 0.17, 0.18, 0.32, 0.43. These are the relaxations' own energies, before any search for a lower magnetic state.", "held_by": "7 bonds between its C and the face's Mo, 3 bonds between its Ru and the face's Mo, 3 bonds between its O and the face's Mo and 1 bond between its H and the face's Mo", "shortest_distances_Å": {"its C to the face's Mo": 2.04, "its Ru to the face's Mo": 2.73, "its O to the face's Mo": 2.18}, "its_most_stretched_bond": "C–O, by 16%", "states": {"the surface alone": {"bonded_neighbours_Å": {"Mo60": "10 Mo at 2.65 to 3.14", "Mo64": "10 Mo at 2.65 to 3.15"}, "bader_charges_e": {"Mo60": -0.07, "Mo64": -0.07}, "work_function_eV": 4.74, "d_band_centres_from_the_fermi_level_eV": {"Mo60": -0.34, "Mo64": -0.34}, "dipole_e_Å": 0.08}, "the free molecule": {"bonded_neighbours_Å": {"Ru65": "8 C at 1.85 to 2.30", "C83": "O84 1.15, Ru65 1.85", "C85": "O86 1.15, Ru65 1.85"}, "bader_charges_e": {"Ru65": 0.85, "C83": 0.98, "C85": 0.98}, "homo_lumo_gap_eV": {"r²SCAN+rVV10": 4.11}}, "the bound molecule": {"bonded_neighbours_Å": {"Mo60": "C85 2.04, 10 Mo at 2.71 to 3.19, Ru65 2.98", "Mo64": "C83 2.05, 10 Mo at 2.62 to 3.25, Ru65 2.84", "Ru65": "8 C at 2.05 to 2.30, Mo61 2.73, Mo64 2.84, Mo60 2.98", "C83": "O84 1.34, Ru65 2.05, Mo64 2.05, Mo49 2.23, Mo61 2.38, Mo52 2.65", "C85": "O86 1.26, Mo60 2.04, Mo57 2.23, Ru65 2.14"}, "bader_charges_e": {"Mo60": 0.34, "Mo64": 0.26, "Ru65": 0.59, "C83": -0.12, "C85": 0.15, "sum over the atoms from the gas": -2.15}, "work_function_eV": 3.77, "dipole_e_Å": 0.65}}, "vibrations": {"method": "r²SCAN+rVV10, harmonic, with imaginary wavenumbers written as negative", "moving_atoms": "C9H10O2Ru", "zero_point_energy_less_the_reactants_eV": -0.1, "wavenumbers_per_cm": [3241, 3234, 3222, 3205, 3193, 3095, 3057, 3053, 2987, 2106, 1546, 1472, 1468, 1448, 1440, 1394, 1376, 1367, 1359, 1277, 1268, 1157, 1128, 1120, 1076, 1066, 1041, 1021, 1018, 1017, 970, 929, 911, 851, 844, 841, 830, 816, 659, 616, 593, 589, 570, 496, 433, 413, 368, 347, 339, 330, 324, 313, 312, 289, 285, 261, 215, 193, 165, 156, 137, 131, 90, 72, 59, 51]}, "positions_Å": "Mo49 3.59 5.17 12.63; Mo52 4.59 2.58 12.72; Mo57 -1.92 5.21 12.63; Mo60 -0.89 2.58 12.71; Mo61 0.96 5.12 12.89; Mo64 1.82 2.45 12.54; Ru65 0.82 3.41 15.02; C66 1.88 2.89 16.90; C67 1.76 1.69 16.13; C68 0.38 1.38 16.01; C69 -0.36 2.38 16.71; C70 0.56 3.30 17.26; H71 2.80 3.38 17.17; H72 2.58 1.13 15.71; H73 -0.04 0.52 15.50; H74 -1.44 2.44 16.77; H75 0.30 4.18 17.83; C76 1.99 6.12 16.07; C77 0.81 5.53 15.32; H78 1.94 7.22 16.06; H79 2.95 5.84 15.64; H80 1.98 5.80 17.11; H81 0.64 6.25 14.41; H82 -0.13 5.73 15.83; C83 2.56 3.73 13.97; O84 3.82 3.88 14.38; C85 -1.13 3.89 14.26; O86 -1.89 4.76 14.77"}, "reactions": [{"sort": "scission of one of its C–H bonds", "equation": "RuCpEt(CO)₂ → C₉H₉O₂Ru* + H*, by C–H scission", "reacting_bonds": {"where_the_path's_search_began": "at a C bonded to two C, one H and one Ru, over one Mo atom", "bonds_to_break": ["C68–H73"], "pairs_that_the_search_drew_together": ["H73–Mo56", "C68–Mo56"]}, "outcome": "One saddle was found on the path.", "values": [{"quantity": "barrier, from the bound molecule to the highest saddle", "eV": {"r²SCAN+rVV10": 0.16, "optB88-vdW": 0.3, "rev-vdW-DF2": 0.18, "RPBE": 0.39}, "agreement": "The slab's 3 methods with dispersion span 0.14 eV, or 87% of r²SCAN+rVV10's value."}, {"quantity": "energy of the highest saddle, from the reactants apart", "eV": {"r²SCAN+rVV10": -4.14, "optB88-vdW": -3.39, "rev-vdW-DF2": -3.68, "RPBE": -0.94}, "agreement": "The slab's 3 methods with dispersion agree on the sign, and span 0.75 eV, or 18% of r²SCAN+rVV10's value. RPBE, without dispersion, has the same sign as r²SCAN+rVV10."}, {"quantity": "reaction energy with all the products on the surface, from the reactants apart", "eV": {"r²SCAN+rVV10": -5.01, "optB88-vdW": -4.19, "rev-vdW-DF2": -4.46, "RPBE": -1.72}, "agreement": "The slab's 3 methods with dispersion agree on the sign, and span 0.82 eV, or 16% of r²SCAN+rVV10's value. RPBE, without dispersion, has the same sign as r²SCAN+rVV10."}], "states": [{"state": "the path's start", "is": "a minimum", "energy_eV": -4.15, "lengths_Å": {"C68–H73": 1.24, "H73–Mo56": 1.9, "C68–Mo56": 2.23}, "bonded_neighbours_Å": {"Mo56": "H73 1.90, C68 2.23, 10 Mo at 2.67 to 3.16", "C68": "H73 1.24, C69 1.46, C67 1.46, Mo56 2.23, Ru65 2.50", "H73": "C68 1.24, Mo56 1.90"}, "bader_charges_e": {"Mo56": 0.18, "C68": -0.32, "H73": -0.04, "sum over the atoms from the gas": -2.64}, "work_function_eV": 3.99, "dipole_e_Å": 0.51, "other_bonds_since_the_reactants": "Mo49–Ru65, Mo49–C83, Mo49–C85, Mo50–O84, Mo52–Ru65, Mo52–C85, Mo53–Ru65, Mo53–C83 and 5 more formed"}, {"state": "the saddle", "is": "a saddle", "energy_eV": -4.14, "lengths_Å": {"C68–H73": 1.38, "H73–Mo56": 1.84, "C68–Mo56": 2.18}, "imaginary_wavenumber_per_cm": 603, "bonded_neighbours_Å": {"Mo56": "H73 1.84, C68 2.18, 10 Mo at 2.66 to 3.17", "C68": "H73 1.38, C69 1.46, C67 1.46, Mo56 2.18, Ru65 2.48", "H73": "C68 1.38, Mo56 1.84"}, "bader_charges_e": {"Mo56": 0.24, "C68": -0.34, "H73": -0.1, "sum over the atoms from the gas": -2.74}, "work_function_eV": 4.02, "dipole_e_Å": 0.49, "other_bonds_since_the_reactants": "Mo49–Ru65, Mo49–C83, Mo49–C85, Mo50–O84, Mo52–Ru65, Mo52–C85, Mo53–Ru65, Mo53–C83 and 5 more formed"}, {"state": "the path's end", "is": "a minimum", "energy_eV": -5.01, "lengths_Å": {"C68–H73": 2.76, "H73–Mo56": 1.92, "C68–Mo56": 2.17}, "bonded_neighbours_Å": {"Mo56": "H73 1.92, C68 2.17, 10 Mo at 2.67 to 3.15", "C68": "C69 1.45, C67 1.45, Mo56 2.17, Ru65 2.37", "H73": "Mo56 1.92, Mo55 2.03, Mo60 2.03"}, "bader_charges_e": {"Mo56": 0.44, "C68": -0.43, "H73": -0.47, "sum over the atoms from the gas": -3.2}, "work_function_eV": 4.06, "dipole_e_Å": 0.47, "other_bonds_since_the_reactants": "Mo49–Ru65, Mo49–C83, Mo49–C85, Mo50–O84, Mo52–Ru65, Mo52–C85, Mo53–Ru65, Mo53–C83 and 7 more formed"}], "vibrations_at_its_top": {"method": "r²SCAN+rVV10, harmonic, with imaginary wavenumbers written as negative", "moving_atoms": "C9H10O2Ru", "zero_point_energy_less_the_reactants_eV": -0.28, "wavenumbers_per_cm": [3248, 3226, 3132, 3116, 3099, 3074, 3052, 3022, 2987, 1586, 1487, 1485, 1460, 1400, 1395, 1385, 1330, 1279, 1259, 1193, 1153, 1104, 1095, 1095, 1064, 1038, 1037, 991, 982, 951, 893, 859, 839, 833, 800, 792, 709, 631, 599, 593, 578, 545, 483, 448, 444, 390, 378, 369, 340, 309, 303, 296, 267, 257, 250, 244, 232, 189, 165, 149, 133, 119, 85, 82, 53, -600]}, "positions_Å": {"the saddle": "Mo49 3.57 5.18 12.49; Mo50 2.72 7.76 12.71; Mo52 4.49 2.56 12.76; Mo53 6.35 5.19 12.75; Mo54 5.49 7.70 12.62; Mo56 7.26 2.54 12.66; Mo61 0.86 5.12 12.71; Mo64 1.83 2.52 12.62; Ru65 4.56 4.48 14.91; C66 6.03 4.32 16.56; C67 6.81 4.22 15.38; C68 6.52 2.99 14.66; C69 5.45 2.39 15.45; C70 5.16 3.17 16.60; H71 6.12 5.08 17.32; H72 7.60 4.91 15.13; H73 7.58 2.13 14.42; H74 4.99 1.43 15.24; H75 4.47 2.92 17.39; C76 3.66 6.35 17.27; C77 3.11 5.43 16.20; H78 2.84 6.89 17.75; H79 4.35 7.09 16.86; H80 4.18 5.80 18.06; H81 2.44 5.99 15.54; H82 2.53 4.61 16.63; C83 4.63 6.27 14.05; O84 4.21 7.51 14.36; C85 2.89 3.82 14.03; O86 1.59 3.78 14.35", "the path's end": "Mo49 3.56 5.19 12.48; Mo50 2.72 7.77 12.70; Mo52 4.50 2.57 12.75; Mo53 6.34 5.18 12.76; Mo54 5.50 7.70 12.62; Mo55 8.17 0.03 12.58; Mo56 7.27 2.55 12.71; Mo60 9.95 2.55 12.58; Mo61 0.85 5.11 12.70; Mo64 1.84 2.51 12.62; Ru65 4.53 4.52 14.91; C66 6.01 4.40 16.58; C67 6.76 4.32 15.38; C68 6.42 3.12 14.62; C69 5.43 2.47 15.46; C70 5.17 3.23 16.63; H71 6.11 5.15 17.34; H72 7.53 5.04 15.10; H73 8.58 1.63 13.77; H74 4.97 1.51 15.24; H75 4.51 2.96 17.44; C76 3.59 6.38 17.25; C77 3.05 5.46 16.18; H78 2.77 6.93 17.73; H79 4.28 7.13 16.85; H80 4.11 5.84 18.05; H81 2.38 6.01 15.51; H82 2.48 4.64 16.60; C83 4.58 6.31 14.04; O84 4.19 7.55 14.36; C85 2.87 3.84 14.02; O86 1.57 3.79 14.35"}}, {"sort": "scission of its Ru–CO bond", "equation": "RuCpEt(CO)₂ → Ru(C₅H₅)Et(CO)* + CO*", "reacting_bonds": {"where_the_path's_search_began": "with only the ligand brought to a Mo atom bonded to ten Mo", "bonds_to_break": ["Ru65–C85"], "pairs_that_the_search_drew_together": ["C85–Mo60"]}, "outcome": "Two saddles were found on the path.", "values": [{"quantity": "barrier, from the bound molecule to the highest saddle", "eV": {"r²SCAN+rVV10": 0.14, "optB88-vdW": 0.13, "rev-vdW-DF2": 0.15, "RPBE": 0.09}, "agreement": "The slab's 3 methods with dispersion span 0.02 eV, or 14% of r²SCAN+rVV10's value."}, {"quantity": "energy of the highest saddle, from the reactants apart", "eV": {"r²SCAN+rVV10": -4.16, "optB88-vdW": -3.56, "rev-vdW-DF2": -3.71, "RPBE": -1.25}, "agreement": "The slab's 3 methods with dispersion agree on the sign, and span 0.60 eV, or 14% of r²SCAN+rVV10's value. RPBE, without dispersion, has the same sign as r²SCAN+rVV10."}, {"quantity": "reaction energy with all the products on the surface, from the reactants apart", "eV": {"r²SCAN+rVV10": -4.75, "optB88-vdW": -3.99, "rev-vdW-DF2": -4.18, "RPBE": -1.65}, "agreement": "The slab's 3 methods with dispersion agree on the sign, and span 0.76 eV, or 16% of r²SCAN+rVV10's value. RPBE, without dispersion, has the same sign as r²SCAN+rVV10."}], "states": [{"state": "saddle 1", "is": "a saddle", "energy_eV": -4.16, "lengths_Å": {"Ru65–C85": 2.76, "C85–Mo60": 1.98}, "imaginary_wavenumber_per_cm": 52, "bonded_neighbours_Å": {"Mo60": "C85 1.98, 10 Mo at 2.73 to 3.21, Ru65 2.93", "Ru65": "C83 2.00, C77 2.12, C66 2.22, C67 2.23, C70 2.28, C68 2.29, C69 2.33, Mo61 2.70, Mo64 2.77, Mo60 2.93", "C85": "O86 1.22, Mo60 1.98, Mo57 2.26"}, "bader_charges_e": {"Mo60": 0.4, "Ru65": 0.49, "C85": 0.32, "sum over the atoms from the gas": -2.16}, "work_function_eV": 3.86, "dipole_e_Å": 0.59, "other_bonds_since_the_reactants": "Mo49–C83, Mo49–O84, Mo52–C83, Mo52–O84, Mo57–C85, Mo57–O86, Mo61–Ru65, Mo61–C77 and 4 more formed"}, {"state": "the path's end", "is": "a minimum", "energy_eV": -4.75, "lengths_Å": {"Ru65–C85": 3.96, "C85–Mo60": 3.07}, "bonded_neighbours_Å": {"Mo60": "10 Mo at 2.67 to 3.20, Ru65 2.77", "Ru65": "C83 2.10, C77 2.13, C66 2.23, C67 2.24, C70 2.26, C68 2.30, C69 2.30, Mo61 2.62, Mo60 2.77, Mo64 2.80", "C85": "O86 1.26, Mo56 1.96, Mo57 2.29, Mo53 2.30"}, "bader_charges_e": {"Mo60": 0.17, "Ru65": 0.34, "C85": 0.05, "sum over the atoms from the gas": -2.6}, "work_function_eV": 3.81, "dipole_e_Å": 0.62, "other_bonds_since_the_reactants": "Mo49–C83, Mo49–O84, Mo52–C83, Mo52–O84, Mo53–C85, Mo53–O86, Mo56–C85, Mo57–C85 and 8 more formed"}]}, {"sort": "scission of its Ru–Et bond", "equation": "RuCpEt(CO)₂ → Ru(C₅H₅)(CO)₂* + Et*", "reacting_bonds": {"where_the_path's_search_began": "over one Mo atom", "bonds_to_break": ["Ru65–C77"], "pairs_that_the_search_drew_together": ["Ru65–Mo61", "C77–Mo61"]}, "outcome": "One saddle was found on the path. The product has a lower form, which a learned potential found and DFT relaxed, and the way to it wasn't calculated. The reaction energy is that form's.", "values": [{"quantity": "barrier, from the bound molecule to the highest saddle", "eV": {"r²SCAN+rVV10": 0.52, "optB88-vdW": 0.51, "rev-vdW-DF2": 0.52, "RPBE": 0.57}, "agreement": "The slab's 3 methods with dispersion span 0.01 eV, or 2% of r²SCAN+rVV10's value."}, {"quantity": "energy of the highest saddle, from the reactants apart", "eV": {"r²SCAN+rVV10": -3.79, "optB88-vdW": -3.18, "rev-vdW-DF2": -3.35, "RPBE": -0.77}, "agreement": "The slab's 3 methods with dispersion agree on the sign, and span 0.61 eV, or 16% of r²SCAN+rVV10's value. RPBE, without dispersion, has the same sign as r²SCAN+rVV10."}, {"quantity": "reaction energy with all the products on the surface, from the reactants apart", "eV": {"r²SCAN+rVV10": -5.54, "optB88-vdW": -4.77, "rev-vdW-DF2": -5.01, "RPBE": -2.52}, "agreement": "The slab's 3 methods with dispersion agree on the sign, and span 0.77 eV, or 14% of r²SCAN+rVV10's value. RPBE, without dispersion, has the same sign as r²SCAN+rVV10."}], "states": [{"state": "the saddle", "is": "a saddle", "energy_eV": -3.79, "lengths_Å": {"Ru65–C77": 2.4, "Ru65–Mo61": 2.67, "C77–Mo61": 2.4}, "imaginary_wavenumber_per_cm": 238, "bonded_neighbours_Å": {"Mo61": "C83 2.35, C77 2.40, 10 Mo at 2.67 to 3.23, Ru65 2.67", "Ru65": "8 C at 2.06 to 2.40, Mo61 2.67, Mo64 2.91, Mo60 3.05", "C77": "H82 1.10, H81 1.13, C76 1.52, Mo61 2.40, Ru65 2.40"}, "bader_charges_e": {"Mo61": 0.52, "Ru65": 0.58, "C77": -0.36, "sum over the atoms from the gas": -2.26}, "work_function_eV": 3.62, "dipole_e_Å": 0.74, "other_bonds_since_the_reactants": "Mo49–C83, Mo49–O84, Mo52–C83, Mo52–O84, Mo57–C85, Mo57–O86, Mo60–Ru65, Mo60–C85 and 4 more formed"}, {"state": "the settled product", "bonded_neighbours_Å": {"Mo61": "C85 2.17, C83 2.32, 10 Mo at 2.74 to 3.21, Ru65 2.75", "Ru65": "C85 1.95, C83 2.00, C69 2.24, C70 2.25, C66 2.26, C67 2.27, C68 2.28, Mo61 2.75, Mo64 2.78, Mo60 2.90", "C77": "H82 1.12, H81 1.13, C76 1.52, Mo50 2.27, Mo62 2.45, Mo51 2.48"}, "bader_charges_e": {"Mo61": 0.52, "Ru65": 0.46, "C77": -0.46}, "work_function_eV": 3.7, "dipole_e_Å": 0.69}]}], "rates": {"about": "Rates are by transition-state theory, from each named method's energies on r²SCAN+rVV10's structures, with a value for each temperature. The spread is the range of the methods' logarithms. rev-vdW-DF2 and optB88-vdW are close kin, so their agreement shows little. Gases are ideal, with their translation, rigid rotation, symmetry number and spin. Calculated vibrations are r²SCAN+rVV10's harmonic ones, of the whole molecule and of the surface's light atoms that it engages. A small imaginary one counts as real, and any under 50 cm⁻¹ is raised to that. Estimated vibrations come from a rule of ours, which turns a gas's rigid motions into soft vibrations and is fitted to calculated ones, so their prefactors are only typical ones. On 919 calculated states, most of them outside that fit, it misses the free energy's thermal part by 12% on average (about 13-fold in a rate at 280 °C), and by far more with bulky ligands, so it's shifted to match a like calculated state where there is one. Every site is taken to cover 0.2 nm², to match the calculated one, to ignore its neighbours and to trap each molecule that strikes it while it's empty. Desorption follows from that by detailed balance. “At once” marks a constant over kT/h, about 10¹³ s⁻¹, where this theory fails and no spread is given. A reaction's rate is how fast an unreacted site is converted for good, if that were its only reaction. A product can fall back until its by-product leaves, or until a further step uses it up, which is assumed to take a second. Only the time that a site spends unreacted is counted, so a rate can exceed that step's. An H atom that splits off an arriving molecule on a metal is assumed not to return. The rate includes the wait for a molecule, so it can't exceed the collisions, and methods that all reach that limit may still differ on the barrier. Tunnelling, other conformers and a weakly bound molecule's free gliding are left out, so the spread isn't the whole error. These are single steps on an ideal face, and not rates of growth.", "celsius": [150, 250, 350, 450], "gas_pressure_Pa": 10, "log10_collisions_with_a_site_per_second": [4.2, 4.2, 4.1, 4.1], "the_whole_molecule": {"vibrations": "calculated", "entropy_of_adsorption_J_per_mol_K_at_250_C_and_1_bar": -243, "desorption": {"log10_prefactor_per_second_at_250_C": 20.6, "arrhenius_activation_energy_eV_at_250_C": {"r²SCAN+rVV10": 4.35, "rev-vdW-DF2": 3.91, "optB88-vdW": 3.73}, "log10_rate_constant_per_second": {"r²SCAN+rVV10": [-31.2, -21.3, -14.6, -9.8], "rev-vdW-DF2": [-25.9, -17.0, -11.0, -6.7], "optB88-vdW": [-23.9, -15.4, -9.6, -5.5], "spread": [7.3, 5.9, 5.0, 4.3]}}, "log10_share_of_sites_taken_if_it_did_not_react": {"r²SCAN+rVV10": [0.0, 0.0, 0.0, 0.0], "rev-vdW-DF2": [0.0, 0.0, 0.0, 0.0], "optB88-vdW": [0.0, 0.0, 0.0, 0.0], "spread": [0.0, 0.0, 0.0, 0.0]}}, "reactions": [{"equation": "RuCpEt(CO)₂ → C₉H₉O₂Ru* + H*, by C–H scission", "vibrations": "calculated and estimated", "over_its_transition_state_from_the_bound_molecule": {"log10_prefactor_per_second_at_250_C": 13.1, "arrhenius_activation_energy_eV_at_250_C": {"r²SCAN+rVV10": 0.03, "rev-vdW-DF2": 0.05, "optB88-vdW": 0.17}, "log10_rate_constant_per_second": {"r²SCAN+rVV10": [12.7, 12.8, 12.8, 12.9], "rev-vdW-DF2": [12.5, 12.6, 12.7, 12.7], "optB88-vdW": [11.1, 11.4, 11.7, 11.9], "spread": [1.6, 1.4, 1.1, 1.0]}}, "log10_reverse_rate_constant_per_second": {"r²SCAN+rVV10": [3.0, 4.8, 6.1, 7.0], "rev-vdW-DF2": [4.1, 5.7, 6.8, 7.6], "optB88-vdW": [3.9, 5.5, 6.6, 7.5], "spread": [1.1, 0.9, 0.7, 0.6]}, "log10_chance_that_a_colliding_molecule_reacts_before_it_leaves": {"r²SCAN+rVV10": [0.0, 0.0, 0.0, 0.0], "rev-vdW-DF2": [0.0, 0.0, 0.0, 0.0], "optB88-vdW": [0.0, 0.0, 0.0, 0.0], "spread": [0.0, 0.0, 0.0, 0.0]}, "log10_rate_per_site_per_second_if_it_were_the_only_reaction": {"r²SCAN+rVV10": [4.2, 4.2, 4.1, 4.1], "rev-vdW-DF2": [4.2, 4.2, 4.1, 4.1], "optB88-vdW": [4.2, 4.2, 4.1, 4.1], "spread": [0.0, 0.0, 0.0, 0.0]}}, {"equation": "RuCpEt(CO)₂ → Ru(C₅H₅)Et(CO)* + CO*", "vibrations": "calculated", "over_its_transition_state_from_the_bound_molecule": {"log10_prefactor_per_second_at_250_C": 13.3, "log10_rate_constant_per_second": {"r²SCAN+rVV10": [11.7, 12.0, 12.2, 12.3], "rev-vdW-DF2": [11.6, 11.9, 12.1, 12.3], "optB88-vdW": [11.8, 12.1, 12.3, 12.4], "spread": [0.2, 0.2, 0.2, 0.1]}}, "log10_rate_per_site_per_second_if_it_were_the_only_reaction": {"r²SCAN+rVV10": [4.2, 4.1, 3.9, 3.6], "rev-vdW-DF2": [4.0, 3.6, 3.2, 2.8], "optB88-vdW": [4.0, 3.5, 3.1, 2.7], "spread": [0.2, 0.6, 0.8, 0.9]}}, {"equation": "RuCpEt(CO)₂ → Ru(C₅H₅)(CO)₂* + Et*", "vibrations": "calculated and estimated", "over_its_transition_state_from_the_bound_molecule": {"log10_prefactor_per_second_at_250_C": 13.3, "log10_rate_constant_per_second": {"r²SCAN+rVV10": [7.2, 8.4, 9.2, 9.7], "rev-vdW-DF2": [7.2, 8.4, 9.2, 9.7], "optB88-vdW": [7.3, 8.5, 9.2, 9.8], "spread": [0.1, 0.1, 0.0, 0.1]}}, "log10_rate_per_site_per_second_if_it_were_the_only_reaction": {"r²SCAN+rVV10": [4.2, 4.2, 4.1, 4.1], "rev-vdW-DF2": [4.2, 4.2, 4.1, 4.1], "optB88-vdW": [4.2, 4.2, 4.1, 4.1], "spread": [0.0, 0.0, 0.0, 0.0]}}]}, "run_times": ["placing of the adsorbate's starts, by geometry alone: 5 s on 4 vCPUs (Intel Xeon).", "relaxations with a learned potential, and not DFT, 2 runs (86 atoms): 1 to 41 s each on one shared H100.", "anneals by molecular dynamics, and relaxations with a learned potential, and not DFT, 4 runs (86 atoms): 25 to 65 s each on one shared H100.", "search for poses with the learned potential PET-MAD-S 1.6.0 and D3 (86 atoms): 1,212 s on 16 vCPUs (AMD EPYC).", "r²SCAN+rVV10 relaxation, with the learned potential PET-MAD choosing the steps, 10 runs (64 to 86 atoms): 94 to 1,961 s each on 16 vCPUs (AMD EPYC, Intel Xeon).", "r²SCAN+rVV10 single point, with a search for lower electronic states, 16 runs (64 to 86 atoms): 630 to 3,279 s each on 16 vCPUs (AMD EPYC, Intel Xeon).", "r²SCAN+rVV10 relaxation of a molecule in the DFT code, with the learned potential PET-MAD choosing the steps (22 atoms): 73 s on 8 vCPUs (AMD EPYC).", "r²SCAN+rVV10 single point of a molecule in the DFT code, with a search for lower electronic states (22 atoms): 77 s on 8 vCPUs (AMD EPYC).", "search for the step's paths with the learned potential PET-MAD and D3(BJ), 3 runs (86 atoms): 1,677 to 2,471 s each on 32 vCPUs (AMD EPYC).", "r²SCAN+rVV10 search for saddles and their ends in the DFT code, with the learned potential PET-MAD choosing the steps, 3 runs (86 atoms): 4,756 to 28,734 s each on 32 vCPUs (AMD EPYC, Intel Xeon).", "rev-vdW-DF2 single point of a molecule in the DFT code, with a search for lower electronic states (22 atoms): 69 s on 8 vCPUs (AMD EPYC).", "optB88-vdW single point of a molecule in the DFT code, with a search for lower electronic states (22 atoms): 156 s on 8 vCPUs (Intel Xeon).", "RPBE single point of a molecule in the DFT code, with a search for lower electronic states (22 atoms): 42 s on 8 vCPUs (AMD EPYC).", "rev-vdW-DF2 single point, with a search for lower electronic states, 3 runs (64 to 86 atoms): 327 to 875 s each on 16 vCPUs (AMD EPYC, Intel Xeon).", "optB88-vdW single point, with a search for lower electronic states, 3 runs (64 to 86 atoms): 302 to 1,745 s each on 16 vCPUs (AMD EPYC, Intel Xeon).", "RPBE single point, with a search for lower electronic states, 3 runs (64 to 86 atoms): 357 to 1,237 s each on 16 vCPUs (AMD EPYC, Intel Xeon).", "rev-vdW-DF2 single points on 3 structures in the DFT code, with a search for lower electronic states, 2 runs (86 atoms): 1,124 to 1,268 s each on 16 vCPUs (AMD EPYC).", "optB88-vdW single points on 3 structures in the DFT code, with a search for lower electronic states, 2 runs (86 atoms): 1,233 to 1,409 s each on 16 vCPUs (AMD EPYC).", "RPBE single points on 3 structures in the DFT code, with a search for lower electronic states, 2 runs (86 atoms): 1,285 to 1,311 s each on 16 vCPUs (AMD EPYC).", "rev-vdW-DF2 single points on 4 structures in the DFT code, with a search for lower electronic states (86 atoms): 3,648 s on 16 vCPUs (Intel Xeon).", "optB88-vdW single points on 4 structures in the DFT code, with a search for lower electronic states (86 atoms): 1,491 s on 16 vCPUs (AMD EPYC).", "RPBE single points on 4 structures in the DFT code, with a search for lower electronic states (86 atoms): 2,399 s on 16 vCPUs (Intel Xeon).", "r²SCAN+rVV10 force constants by finite differences in the DFT code, 20 runs (86 atoms): 1,143 to 7,227 s each on 16 vCPUs (AMD EPYC, Intel Xeon).", "r²SCAN+rVV10 force constants by finite differences in the DFT code (22 atoms): 1,392 s on 8 vCPUs (Intel Xeon)."]}